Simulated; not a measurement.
{"film": "amorphous In–Ga–Zn oxide (In:Ga:Zn = 1:4:1)", "defect": "an oxygen vacancy", "method": "Plane-wave PAW DFT in VASP 6.6.1, with the potentials In_d, Ga_d_GW, Zn, O and H, at 450 eV, in a periodic amorphous cell of about 72 metal atoms, made self-consistent at the one k-point (¼, ¼, ¼). Each run begins with a rough one in PBEsol, which in a charged cell gives a BRMIX warning, as it starts from neutral atoms. Every run is a single point at a structure that r²SCAN relaxed in our DFT code, in a cell that a learned potential had quenched. A defect's structure is a minimum from a search about one site. It needn't be the lowest there, nor its charge the stable one. The cell has one defect for about 100 O, and a uniform background cancels any charge. Its O are matched to the perfect film's by the least movement, which also names any vacant site, and a distance from the defect is from the nearest of that site and its H. r²SCAN and LAK are meta-GGAs, and HSE06 is a screened hybrid. A hyperfine coupling, as ESR or ENDOR sees it, is between the cell's one unpaired electron and a nucleus, with the atoms at rest, scalar relativity and no spin–orbit coupling. It has an isotropic (Fermi contact) part and a dipolar one, and its principal values include both. The core's polarisation is included for O, and left out for the metals. The nuclear g-factors are 5.586 for ¹H, −0.758 for ¹⁷O, 1.231 for ¹¹⁵In, 1.344 for ⁶⁹Ga and 0.350 for ⁶⁷Zn, from PySCF's table. An atom's spin is that within its own sphere, so the atoms' spins add up to less than one, and H's small sphere holds only about 37% of a neutral H atom's. The spread is the share of the atoms over which the spin lies, by the participation ratio of their spins' sizes. The pattern's standard deviation is that in field of all the ESR lines together, resolved splittings included, from the couplings of all the cell's In, Ga and H, taken as those isotopes, over all directions, at a g of 2 and in a much greater field. It isn't one line's width, and where one nucleus gives most of it, ESR may see separate lines. In, Ga and Zn count as bonded to O within 2.65, 2.35 and 2.5 Å, and to H within 2.45, 2.2 and 2.25, and H to O within 1.3.", "film's_making": "The film is modelled by 8 cubic, periodic and stoichiometric cells of 174 atoms, with no surface and no hydrogen of their own. A learned potential cooled each from a melt, at 10 K/ps from 1,900 to 700 K, at no pressure. r²SCAN relaxed the cells to zero pressure, though a cube keeps a shear stress of about 1 GPa, and aged them: it put a vacancy (neutral, and +2) or a proton at each O, or a hydride beside each metal atom, relaxed, undid that and relaxed again, and kept any form that was over 0.04 eV lower with no O–O or metal–metal bond. A wider search can still find lower ones. A sputtered or ALD film isn't made so, and its structure may differ.", "known_errors": "Such a form is almost never the stable one, and many sites have none. Of about 2,100, 99% lay over the mean of the two neighbouring charges in HSE06, and a neutral H atom by 1.7 to 3.2 eV. In eight small radicals in r²SCAN, each element's largest principal values were on average within 3% of those of PySCF with all electrons. In another, whose spin lies in a p orbital of O, r²SCAN's isotropic part there was 50% too large, and HSE06's 4%. At a Zn with spin in its d shell, the core's term that is left out can exceed the isotropic coupling. In six defects' cells in r²SCAN, four k-points moved the largest isotropic coupling by at most 3%, though in three the gap closed, so a larger cell, which wasn't tried, might not hold the electron so. LAK's and HSE06's values are at r²SCAN's structure, and would differ at their own. No second code has repeated a film.", "lab_check": "Against the largest principal values at ten nuclei, of interstitial Zn in ZnSe, H in CaF₂, muonium in MgO and the radicals ZnH, GaO and InO, HSE06's median miss was 5%, with eight within 30%, which passes our bars of 15% and three quarters. r²SCAN's was 5%, and LAK's 6%. But the only Ga and In among them, in GaO and InO, were 46 and 68% too small in HSE06, 30 and 44% in r²SCAN, and 10 and 12% in LAK. We found no measured coupling of a vacancy, or in a film.", "series": "Hyperfine couplings: oxygen vacancies in amorphous In–Ga–Zn oxide (In:Ga:Zn = 1:4:1)", "cell": {"name": "cell 5, site 133", "atoms_with_no_defect": "In12 Ga48 Zn12 O102", "side_Å": 12.86, "film's_density_g/cm³": 5.53}, "charge": "+1", "metals_about_the_vacant_site_in_the_perfect_film": "Ga3Zn", "atoms_within_4_Å_of_the_defect_or_described_below,_by_their_numbers_in_this_cell,_xyz_in_Å": "the vacant site: 0.00 0.00 0.00; Ga 59: 1.38 0.53 -0.76; Ga 55: -0.03 -0.18 1.95; O 159: -1.87 -0.49 1.17; Ga 29: -2.22 0.87 -0.04; O 122: -1.74 0.55 -1.79; Zn 60: -0.83 -1.00 -2.24; O 171: 1.10 -0.31 -2.43; O 124: -1.22 2.44 0.20; O 169: 2.76 -0.71 -0.54; O 84: 1.58 -1.08 2.19; O 163: 0.22 1.58 2.46; O 81: 1.70 2.32 -0.80; O 92: 0.12 -3.14 1.07; Ga 51: 3.12 -1.27 1.20; Ga 46: -0.38 3.22 1.68; O 165: -0.56 -2.92 -2.16; O 111: -0.67 -1.02 3.48; Zn 70: 0.76 -3.69 -0.65; Ga 20: 2.45 -1.71 -2.40; In 9: 0.33 1.91 4.53; In 5: 0.95 3.78 -2.11", "electrons": "one more than O²⁻, OH⁻, H⁻ and H₂ need", "spin's_spread": {"r²SCAN": 0.04, "LAK": 0.04, "HSE06": 0.035}, "atom_with_the_most_spin_in_its_sphere": {"r²SCAN": "Ga 59", "LAK": "Ga 59", "HSE06": "Ga 59"}, "nuclei,_which_are_any_H_and_the_atoms_with_the_most_spin_or_contact_density": [{"nucleus": "⁶⁹Ga of atom 59", "neighbours": "O at 1.82, 1.87 and 1.89 Å; nearest metal Ga at 2.97 Å", "from_the_defect_Å": 1.66, "in_the_perfect_film": "O at 1.80, 1.85, 1.86 and 1.89 Å; nearest metal Zn at 2.82 Å", "moved_from_there_Å": 0.17, "spin_in_s,_p_and_d": {"r²SCAN": "0.092 0.101 0.011", "LAK": "0.093 0.100 0.010", "HSE06": "0.095 0.104 0.013"}, "isotropic_coupling_MHz": {"r²SCAN": 1771, "LAK": 1805, "HSE06": 1797}, "principal_values_MHz": {"r²SCAN": [1702, 1708, 1903], "LAK": [1732, 1737, 1946], "HSE06": [1725, 1731, 1934]}}, {"nucleus": "¹⁷O of atom 169", "neighbours_(and_how_many_O_each_metal_has)": "Ga at 1.87 Å (4 O), Ga at 1.87 Å (3 O), Ga at 2.13 Å (5 O), In at 2.56 Å (6 O)", "from_the_defect_Å": 2.9, "in_the_perfect_film": "Ga at 1.86 Å (4 O), Ga at 1.87 Å (4 O), Ga at 2.15 Å (5 O), In at 2.55 Å (6 O)", "moved_from_there_Å": 0.05, "spin_in_s,_p_and_d": {"r²SCAN": "0.003 0.053 0.000", "LAK": "0.004 0.056 0.000", "HSE06": "0.004 0.051 0.000"}, "isotropic_coupling_MHz": {"r²SCAN": -29.6, "LAK": -31.7, "HSE06": -28.9}, "principal_values_MHz": {"r²SCAN": [-18.6, -18.8, -51.4], "LAK": [-20.8, -21.1, -53.3], "HSE06": [-17.9, -18.3, -50.4]}}, {"nucleus": "¹⁷O of atom 84", "neighbours_(and_how_many_O_each_metal_has)": "Ga at 1.84 Å (4 O), Ga at 1.86 Å (4 O), Zn at 2.08 Å (5 O)", "from_the_defect_Å": 2.91, "in_the_perfect_film": "Ga at 1.82 Å (4 O), Ga at 1.90 Å (5 O), Zn at 2.06 Å (5 O)", "moved_from_there_Å": 0.08, "spin_in_s,_p_and_d": {"r²SCAN": "0.003 0.052 0.000", "LAK": "0.004 0.054 0.000", "HSE06": "0.003 0.049 0.000"}, "isotropic_coupling_MHz": {"r²SCAN": -28.3, "LAK": -30.7, "HSE06": -26.7}, "principal_values_MHz": {"r²SCAN": [-17.8, -18.0, -49.0], "LAK": [-20.2, -20.8, -51.1], "HSE06": [-16.6, -16.6, -46.8]}}, {"nucleus": "⁶⁹Ga of atom 55", "neighbours": "O at 1.86, 1.86, 1.86 and 2.02 Å; nearest metal Zn at 2.75 Å", "from_the_defect_Å": 1.96, "in_the_perfect_film": "O at 1.88, 1.90, 1.90, 1.90 and 2.16 Å; nearest metal Zn at 2.72 Å", "moved_from_there_Å": 0.07, "spin_in_s,_p_and_d": {"r²SCAN": "0.016 0.024 0.011", "LAK": "0.014 0.021 0.011", "HSE06": "0.016 0.025 0.011"}, "isotropic_coupling_MHz": {"r²SCAN": 307, "LAK": 284, "HSE06": 290}, "principal_values_MHz": {"r²SCAN": [285, 287, 349], "LAK": [260, 263, 330], "HSE06": [267, 270, 333]}}, {"nucleus": "¹¹⁵In of atom 9", "neighbours": "O at 2.09, 2.09, 2.12, 2.21 and 2.30 Å; nearest metal Ga at 3.11 Å", "from_the_defect_Å": 4.92, "in_the_perfect_film": "O at 2.08, 2.09, 2.14, 2.24 and 2.29 Å; nearest metal Ga at 3.12 Å", "moved_from_there_Å": 0.06, "spin_in_s,_p_and_d": {"r²SCAN": "0.005 0.002 0.000", "LAK": "0.004 0.002 0.000", "HSE06": "0.004 0.002 0.000"}, "isotropic_coupling_MHz": {"r²SCAN": 143, "LAK": 121, "HSE06": 123}, "principal_values_MHz": {"r²SCAN": [141, 141, 148], "LAK": [118, 119, 126], "HSE06": [121, 121, 128]}}, {"nucleus": "¹¹⁵In of atom 5", "neighbours": "O at 2.10, 2.10, 2.12, 2.14 and 2.17 Å; nearest metal Ga at 3.26 Å", "from_the_defect_Å": 4.43, "in_the_perfect_film": "O at 2.09, 2.10, 2.13, 2.15 and 2.17 Å; nearest metal Ga at 3.30 Å", "moved_from_there_Å": 0.05, "spin_in_s,_p_and_d": {"r²SCAN": "0.003 0.001 0.001", "LAK": "0.003 0.001 0.001", "HSE06": "0.003 0.001 0.001"}, "isotropic_coupling_MHz": {"r²SCAN": 104, "LAK": 79, "HSE06": 90}, "principal_values_MHz": {"r²SCAN": [102, 103, 107], "LAK": [77, 78, 83], "HSE06": [88, 88, 93]}}], "ESR_pattern's_standard_deviation_mT": {"whole": {"r²SCAN": 74.7, "LAK": 74.9, "HSE06": 74.8}, "without_the_nucleus_that_adds_most": {"r²SCAN": 23.9, "LAK": 20.1, "HSE06": 20.8}}, "run_times": ["r²SCAN single point with spin, and hyperfine couplings, in VASP (173 atoms): 2,724 s on 16 vCPUs (AMD EPYC).", "LAK single point with spin, and hyperfine couplings, in VASP (173 atoms): 2,648 s on 16 vCPUs (Intel Xeon).", "HSE06 single point with spin, and hyperfine couplings, in VASP (173 atoms): 4,708 s on 32 vCPUs (Intel Xeon)."]}